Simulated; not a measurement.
{"formula": "WMnCo2", "space_group": "P4/mmm", "property": "magnetic ground state among collinear orders", "method": {"name": "r²SCAN", "program": "dft", "known_error": "On metals of V to Ni other than oxides and halides in our tests, it told rightly whether a magnet has a net moment or is an antiferromagnet in 82 of 96, made strong magnets' net moments 14% too large on average, and gave moments to 13 of 22 that have no magnetic order. Its competing phases and elements may have used any of our builds. Put on one zero, their energies agreed within 0.13 meV per atom in nine of ten, but about one magnetic run in fifty ended in another state."}, "notes": ["The moments are spins alone, and a site's is that within a sphere whose radius is about 0.4 of its atom's shortest bond.", "The values with spin–orbit coupling rest on a further run, with no atom moved and the spins started along c. All the others leave it out.", "The polarisation is averaged over about 0.1 eV.", "Moments that are too large can reverse the polarisation's sign, as they do in iron.", "r²SCAN puts the magnetic metals Cr, Fe and Co too low in energy beside many of their compounds, so one that has been made can seem unstable, most of all where that element is among its competing phases.", "In our tests r²SCAN made most magnetic metals' net moments too large, a few by over half. A weak moment can be several times too large, and even a large one may not be real."], "caution": "Some of these results are doubtful; see the notes after them.", "structure": {"cell": {"a": 4.22, "c": 2.878}, "sites": [["W", "1a", 0, 0, 0], ["Mn", "1c", 0.5, 0.5, 0], ["Co", "2e", 0, 0.5, 0.5]], "relaxed_in": "r²SCAN", "starting_structure": "a calculated one from the Alexandria database"}, "values": {"magnetic_order": "ferromagnetic", "kind_of_order_is_decided_in_this_method": true, "net_moment_μB_per_formula_unit": 6.74, "magnetisation_T": 1.53, "site_moments_μB": {"W": 0.12, "Mn": 3.56, "Co": 1.59}, "spin_polarisation_at_fermi_level_percent": 73, "with_spin_orbit": {"sizes_of_spin_moments_μB": {"Mn": 3.57, "Co": 1.59}, "net_spin_moment_μB_per_formula_unit": 6.72}, "without_it_on_the_same_k_points": {"sizes_of_spin_moments_μB": {"Mn": 3.57, "Co": 1.59}, "net_spin_moment_μB_per_formula_unit": 6.73}, "list_of_orders": [{"order": "parallel spins", "energy_meV_per_magnetic_atom": 0}, {"order": "spins opposed in half of the Co–Mn pairs at 2.57 Å, all of the Mn–Mn pairs at 2.73 Å and half of the Co–Co pairs at 3.07 Å", "energy_meV_per_magnetic_atom": 133}, {"order": "spins opposed in half of the Co–Mn pairs at 2.57 Å, all of the Mn–Mn pairs at 2.73 Å and all of the Co–Co pairs at 3.07 Å", "energy_meV_per_magnetic_atom": 179}]}, "ground_state": {"method": "r²SCAN", "program": "dft", "energy_above_hull_meV_per_atom": 117}, "notes_on_the_results": {"notes": ["By their coarse meshes of k-points, the list's energies can be several meV off.", "The crystal's relaxation moved far from the starting structure.", "This is the lowest state found from 27 collinear starts. The list's distances and energies, per Mn or Co atom, are from rougher runs with fewer k-points, on one structure from earlier in the search, far from the final one. The list leaves out further states, from +201 up."]}}